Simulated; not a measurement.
{"formula": "LaAu2Ga2Sn", "space_group": "P-3m1", "property": "Mössbauer parameters", "of": {"nucleus": "197Au"}, "method": {"name": "r²SCAN", "program": "dft", "known_error": "Those of linear gold(I) were 11 to 38% too small, and those of square-planar gold(III) up to 1.9 mm/s off, most of all where the measured one is near zero."}, "notes": ["Spin–orbit coupling is left out, which can move the gradients at and beside Au and Sn. In our tests it moved some heavy elements' by next to nothing, and Bi's in Bi₂Se₃ by over half.", "The line was fitted to shifts from −1.47 to +2.45 mm/s, so one outside that range may be further off.", "The remaining notes are on the crystal's structure and ground state.", "r²SCAN puts grey tin, the reference for Sn, about 0.1 eV per atom too far below white tin, the metal (against the real difference in Mehl et al., arXiv:2010.07168). So a metal's formation energy can be about 0.1 eV too high for each Sn atom, as our fit to measured intermetallics also finds, with a wide scatter. That changes its energy above the hull only where elemental Sn is a competing phase."], "values": {"sites": {"Au": {"isomer_shift_mm_per_s": null, "quadrupole_splitting_mm_per_s": 1.41, "Vzz_1e21_V_per_m2": 13.3, "asymmetry": 0, "Vzz_axis": "along c"}}}, "structure": {"cell": {"a": 4.537, "c": 7.312}, "sites": [["La", "1a", 0, 0, 0], ["Au", "2d", "1/3", "2/3", 0.2901], ["Ga", "2d", "1/3", "2/3", 0.748], ["Sn", "1b", 0, 0, 0.5]], "relaxed_in": "r²SCAN", "starting_structure": "a calculated one from the Alexandria database"}, "ground_state": {"method": "r²SCAN", "program": "dft", "energy_above_hull_meV_per_atom": 116, "magnetic_order": "none"}, "notes_on_the_results": {"notes": ["The parameters are for atoms at rest. Velocities are for the γ ray of 77.3 keV. The splitting has the sign of eQVzz, for the ground level's tabulated quadrupole moment Q of +547 mb (Stone, IAEA, INDC(NDS)-0833, 2021).", "At Au the isomer shift comes out as +3.94 mm/s.", "By Löwdin's projections in the DFT code, Au's d orbitals hold 9.58 electrons, and dxy + dx²−y² − (dxz + dyz)/2 − dz² is −0.07, with z along the axis of Vzz. These counts move charge from anions to cations, so they compare only between sites with like neighbours, and to about 0.03 electron. A positive imbalance makes Vzz more positive, but uneven p orbitals, which aren't counted, often outweigh it.", "The isomer shift is against a source in Pt, from the density at the nucleus by a straight line that is fitted to the measured shifts of 12 sites. It misses those by nearly a fifth of their range, so the shift isn't given as a value."]}, "run_times": {"this_property": ["r²SCAN single point with electric field gradients (6 atoms, 3,564 k-points): 75 s on 4 vCPUs (Intel Xeon).", "r²SCAN single point with electric field gradients on a coarser k-mesh as a check (6 atoms, 1,728 k-points): 60 s on 4 vCPUs (Intel Xeon).", "r²SCAN single point (6 atoms, 847 k-points): 30 s on 4 vCPUs (Intel Xeon).", "Together these used 11 vCPU-minutes."]}}